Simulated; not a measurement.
{"property": "XPS core-level shifts at a defect", "host": "In₀.₅Ga₀.₅As, with In and Ga in alternate (001) planes (the real alloy is mostly random)", "formula": "InGaAs2", "space_group": "P-4m2", "defect": "Pt on a site of Ga", "symbol": "Pt_Ga(-1)", "charge": -1, "series": ["Core-level shifts of the host's atoms around a guest on a site of Ga in In₀.₅Ga₀.₅As, with In and Ga in alternate (001) planes (the real alloy is mostly random)"], "method": "Every value is calculated by DFT, and not measured, in the plane-wave PAW program VASP 6.6.1. The cell has 216 sites, on a lattice from r²SCAN in our DFT code, with one mean-value k-point, a cutoff of 410 eV, a finer grid for the density than usual and the PAW files As_GW, Ga_GW, In and Pt. The Ga that gets a hole has Ga_d_GW instead, whose d shell is in the valence, both with the hole and without, but not in the relaxation or the table of atoms. The In that gets a hole has In_d instead, whose d shell is in the valence, both with the hole and without, but not in the relaxation or the table of atoms. The start is the lowest state of this charge in an earlier search of many sites, shapes and spins, in r²SCAN and HSE06. Its relaxation is in the meta-GGA r²SCAN, as a closed shell. That state's bonds, charges and core levels are used to choose at most three atoms, within 5.5 Å of the defect. On that structure, r²SCAN, the screened hybrid HSE06 and the GGA PBEsol give each one's binding energy as the difference of two total energies (ΔSCF), without and with a whole core hole. Its electron leaves the cell, the valence electrons relax, and the atoms and the other core electrons are held. The hole has no spin, and there is no spin–orbit coupling. Such an energy holds a constant of the PAW file, so only its shift is given, from a reference in the same supercell. Our own code aligns each cell with the perfect one by its far atoms' core levels, and takes out the potential of a charged defect's images, as Kumagai and Oba's point charges (Phys. Rev. B 89, 195205) in the crystal's calculated static permittivity. Bader charges are from critic2, with the smooth valence density summed in the whole density's basins, so they can differ from all-electron ones. The warm-ups start from neutral atoms' density, which in a charged cell draws a harmless warning from VASP's mixer (BRMIX).", "definitions": "A positive shift is to a higher binding energy. It's that between two peaks of one sample, with one Fermi level, in the limit of few defects. A defect that moves the Fermi level also moves all the peaks together, which isn't counted. A charged defect's own potential is counted, with no screening by free carriers or by a nearby defect of the other sign. The initial-state part is from the Kohn–Sham core level in the ground state, and the screening part is the rest, which is negative where the electrons screen the hole better than at the reference. The final state is the one that an SCF with a closed shell reached, and there are no satellites, widths or intensities. Few atoms lie beside a dilute defect, so a shift doesn't show that its peak could be seen. A small v is a vacancy.", "lab_check": "This method missed its lab check, whose mark was a mean miss of 25%. On 36 shifts of a host's atom with one or two known bonds changed, r²SCAN's mean miss was 0.63 eV, or 56% of the measured shifts' mean size (59% in HSE06 and 52% in PBEsol). Of the 34 that were measured at 0.3 eV or more, it gave 33 the right sign and 1 almost no shift, but it gave the smaller shift of Si–H in silicon the wrong sign. All are lines of O, C, Si, Ge or As, so no metal's line was checked, and none was measured at a lone defect in a bulk crystal. They are of the same bond at a surface, at an interface or in a film, where its strain, screening and charge differ. Our shift was too large in 13 of the 14 where our defect was charged (mostly O–H), and too small in 15 of the 22 where it was neutral. On 6 shifts between two forms of a guest, mostly in heavily doped or implanted samples, r²SCAN's mean miss was 2.55 eV (89%), with every sign right. Most of that miss is from two shifts in SiO₂ between forms of opposite charge, which it made about 2.5 times too large.", "known_error": "In our tests in r²SCAN, a cell about twice as large moved 35 shifts at 16 charged defects by a mean 0.02 eV (1.5% of their mean size) and at most 0.08, and 12 shifts at 6 neutral ones by a mean 0.04 eV (6%) and at most 0.15, at a deep defect in silicon. A cutoff of 600 eV with harder PAW files for the light elements moved 20 shifts by a mean 0.01 eV (0.7%). Like atoms' core levels in the perfect cells differ by up to 0.04 eV, and mostly by under 0.01, so a shift of under 0.1 eV means little. Searching 47 defects again, with three times the random moves, found a state that was over 0.1 eV lower at 5 of their 154 stable charges (3%), all in oxides.", "notes": ["Pt's own line isn't given, as this defect is the reference for Pt's other forms in this crystal.", "With one k-point, atoms that should be alike beside a deep defect in silicon can differ in their places and shifts, and the most shifted of them is the one given. This host's narrow gap probably gives it the same error.", "This PAW file for As freezes the shallow 3d shell that holds the hole, which can put its shifts off, above all beside O or F. "], "lines": [{"line": "As 3d", "atom": "As2", "which": "the As whose bonds the defect changes most, or one of several such, which is on or near a site of its own, 2.4 Å from the nearest part of the defect", "neighbours_in_r²SCAN": "1 Ga at 2.43 Å, 1 Pt at 2.43 Å and 2 In at 2.64 Å", "Bader_charge_in_r²SCAN_e": -0.41, "against": "the line of As in the perfect crystal", "shift_eV": {"r²SCAN": -0.28, "HSE06": -0.31, "PBEsol": -0.24}, "agreement_between_methods": "The three methods agree on the sign. They span 0.07 eV, or 25% of their mean size.", "parts_in_r²SCAN_eV": {"initial_state": -0.11, "screening": -0.17}, "alignment_and_images_included_in_r²SCAN_eV": -0.15, "reference_sites_in_r²SCAN": [{"neighbours": "2 Ga at 2.48 Å and 2 In at 2.63 Å", "Bader_charge_e": -0.69}]}, {"line": "Ga 2p", "atom": "Ga14", "which": "of the Ga at and around the defect, the one with the largest initial-state shift, which is on or near a site of its own, 4.3 Å from the nearest part of the defect", "neighbours_in_r²SCAN": "4 As at 2.43 to 2.49 Å", "Bader_charge_in_r²SCAN_e": 0.66, "against": "the line of Ga in the perfect crystal", "shift_eV": {"r²SCAN": -0.41, "HSE06": -0.41, "PBEsol": -0.37}, "agreement_between_methods": "The three methods agree on the sign. They span 0.04 eV, or 10% of their mean size.", "parts_in_r²SCAN_eV": {"initial_state": -0.34, "screening": -0.07}, "alignment_and_images_included_in_r²SCAN_eV": -0.14, "reference_sites_in_r²SCAN": [{"neighbours": "4 As at 2.48 Å", "Bader_charge_e": 0.68}]}, {"line": "In 3d", "atom": "In9", "which": "of the In at and around the defect, the one with the largest initial-state shift, which is on or near a site of its own, 4.1 Å from the nearest part of the defect", "neighbours_in_r²SCAN": "4 As at 2.63 to 2.65 Å", "Bader_charge_in_r²SCAN_e": 0.69, "against": "the line of In in the perfect crystal", "shift_eV": {"r²SCAN": -0.29, "HSE06": -0.29, "PBEsol": -0.29}, "agreement_between_methods": "The three methods agree on the sign. They span 0.00 eV, or 0% of their mean size.", "parts_in_r²SCAN_eV": {"initial_state": -0.25, "screening": -0.04}, "alignment_and_images_included_in_r²SCAN_eV": -0.15, "reference_sites_in_r²SCAN": [{"neighbours": "4 As at 2.63 Å", "Bader_charge_e": 0.71}]}], "structure_in_r²SCAN": {"shape": "One Pt lies on a 4-fold site of Ga, with 4 As at 2.43 to 2.45 Å.", "largest_force_eV_per_Å": 0.02, "triplet_above_the_closed_shell_at_this_structure_and_k_point_eV": 0.39, "primitive_cell_Å": ["4.1530 0.0000 0.0000", "0.0000 4.1530 0.0000", "0.0000 0.0000 5.9224"], "supercell_matrix": [[3, -3, 0], [3, 3, 0], [0, 0, 3]], "nearest_image_Å": 17.6}, "run_times": ["r²SCAN relaxation in VASP, with core levels and a triplet's single point (216 atoms): 1,235 s on 16 vCPUs (AMD EPYC).", "r²SCAN relaxation of the perfect cell in VASP, with core levels (216 atoms): 1,506 s on 16 vCPUs (AMD EPYC).", "r²SCAN single point in VASP, and its Bader charges in critic2, 2 runs (216 atoms): 931 to 1,302 s each on 16 vCPUs (AMD EPYC, Intel Xeon).", "r²SCAN single points without a core hole and with each, in VASP, from a semilocal warm-up, 6 runs (216 atoms): 770 to 2,804 s each on 16 vCPUs (AMD EPYC, Intel Xeon).", "HSE06 single point without a core hole, in VASP, from a semilocal warm-up, 6 runs (216 atoms): 2,165 to 4,449 s each on 16 vCPUs (AMD EPYC).", "HSE06 single point with a core hole, in VASP, from a semilocal warm-up, 6 runs (216 atoms): 2,270 to 4,432 s each on 16 vCPUs (AMD EPYC).", "PBEsol single points without a core hole and with each, in VASP, from a semilocal warm-up, 6 runs (216 atoms): 396 to 1,661 s each on 16 vCPUs (AMD EPYC).", "PBEsol single point without a core hole, in VASP, from a semilocal warm-up (216 atoms): 262 s on 16 vCPUs (AMD EPYC)."]}